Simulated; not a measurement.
{"material": "Ba₀.₅Ca₀.₅SnO₃/PbZrO₃ on Ba₀.₅Ca₀.₅SnO₃(001)", "family": "junctions of perovskite oxides", "design": {"substrate": "Ba0.5Ca0.5SnO3", "face": "001", "first": "Ba0.5Ca0.5SnO3", "second": "PbZrO3"}, "junction": "Ba₀.₅Ca₀.₅SnO₃/PbZrO₃ on Ba₀.₅Ca₀.₅SnO₃(001)", "structure": "perovskite", "substrate": "Ba₀.₅Ca₀.₅SnO₃", "face": "(001)", "method": {"program": "dft", "version": "0.2.0 for most permittivities and relaxations of superlattices", "settings": "PAW at 520 eV. Each layer is relaxed in r²SCAN as a strained bulk crystal. Its band edges are those of a dielectric-dependent hybrid, which is PBE0 with its share of exact exchange set once to the inverse of the layer's electronic permittivity in r²SCAN. r²SCAN adds the shifts from a finer k-mesh and from spin–orbit coupling. The potentials at the atoms of an r²SCAN superlattice line up the two layers, whose middles are held while the interfaces relax, and the barriers are the mean of its two interfaces'."}, "check_against_measurements": {"summary": "The barrier for holes was compared with five measured junctions (Schafranek et al., 2011; Treske et al., 2015; Baniecki et al., 2017; Kim et al., 2019; Hoffmann et al., 2026), which are too few for a verdict. Two of the five are photoemission values that their authors think 0.3 and 0.4 eV too small, and two more junctions were left out since laboratories disagree. Its mean error was 0.58 eV in a value, more than the measured values' mean size of 0.34 eV, and 0.43 eV in a change between two junctions, which beats predicting no change (0.73 eV) only through one of the five. Two barriers calculated as 1.1 eV were measured as 0.16 and 0.30 eV, and one calculated as −0.54 eV as 0.15 eV. HSE06, which hadn't been chosen beforehand, did better on the same five, with 0.37 eV in a value and 0.16 eV in a change. The barrier for electrons did worse than predicting no change, with a mean error of 1.2 eV on six junctions, whose values were derived from valence offsets and gaps, or from tunnelling fits that their authors call underestimates (Kim et al., 2017 and 2019; Cho et al., 2021). Alloys and the gaps are unchecked.", "properties": {"barrier for holes": {"bar": "missed, with too few cases, an error in a change of 0.43 eV, against a bar of 0.35 and 0.73 for predicting no change, and an error in a value of 0.58 eV, against a bar of 0.17", "least_change_taken_as_resolved": "0.75 eV"}}, "failed": {"barrier for electrons": "an error in a change of 0.83 eV, against a bar of 0.13 and 0.27 for predicting no change"}}, "warnings": "An alloy is one small ordered cell, the interfaces are undoped, and the atoms don't vibrate. Whether a layer could be grown, or would relax its strain, separate or take another structure, is untested. Each bulk layer keeps a centre of inversion, so a ferroelectric is calculated unpolarised. The superlattice's free planes can polarise. In five junctions with a titanate, barring their moves in the plane changed the r²SCAN line-up by up to 0.05 eV. Relaxed in the DFT code's r²SCAN, eleven alloys' lattice constants lay from 0.1% below to 0.8% above the interpolated ones, so an alloy's strains can be out by that much. Two B cations in equal amounts are in rock-salt order, whose gap may be far from a random alloy's. The layers share an AO plane at one interface and a BO₂ plane at the other, and the barriers are the mean of the two. Those planes leave no charge even where the cations' valences differ, so any electron gas is left out.", "definitions": "The barrier for electrons is the second layer's conduction edge less the first's, and that for holes is the first's valence edge less the second's. Of the four methods, the last is the result, and the only one that the check against measurements speaks of. The substrate only sets the lattice in the plane. Strain is positive under tension, against a lattice that in an alloy is interpolated linearly between calculated ones.", "barriers_from_the_first_layer_into_the_second_eV": {"r²SCAN": {"electrons": 1.431, "holes": -0.84}, "HSE06": {"electrons": 1.455, "holes": -1.21}, "dielectric-dependent hybrid": {"electrons": 1.277, "holes": -1.539}, "that hybrid with spin–orbit coupling": {"electrons": 0.911, "holes": -1.532}}, "calculated_alignment": "staggered (type II)", "layers": [{"material": "Ba₀.₅Ca₀.₅SnO₃", "is_an_ordered_model_of_an_alloy": true, "strains_along_the_cell_vectors_in_the_plane_percent": [0.0, 0.0], "principal_strains_in_the_plane_percent": [0.0, 0.0], "strain_along_the_growth_percent": 0.81, "mean_bonds_A": {"Sn–O": 2.065}, "mean_B_O_B_angles_degrees": {"in the plane": 159.3, "across the plane": 157.4}, "electronic_permittivity_r2scan": 4.14, "share_of_exact_exchange": 0.241, "orbitals_of_the_edges_r2scan": {"valence": {"O 2p": 0.985, "Ba 5p": 0.012}, "conduction": {"O 2s": 0.235, "O 2p": 0.198, "Sn 5s": 0.473, "Ba 5s": 0.005, "Ba 6s": 0.048, "Ca 4s": 0.038}}, "gap_eV": {"r²SCAN": 2.462, "HSE06": 3.368, "dielectric-dependent hybrid": 4.002, "that hybrid with spin–orbit coupling": 4.005}, "structure_before_relaxing_A": {"symbols": ["O", "O", "O", "O", "O", "O", "O", "O", "O", "O", "O", "O", "Sn", "Sn", "Sn", "Sn", "Ba", "Ca", "Ba", "Ca"], "cell": [[5.717, 0.0, 0.0], [0.0, 5.717, 0.0], [0.0, 0.0, 8.086]], "positions": [[1.286325, 1.572175, -0.202126], [4.144825, 1.286325, 0.202126], [1.572175, 4.430675, -0.202126], [4.430675, 4.144825, 0.202126], [0.285883, 0.0, 2.0215], [2.572617, 2.8585, 2.0215], [1.286325, 1.572175, 4.245126], [4.144825, 1.286325, 3.840874], [1.572175, 4.430675, 4.245126], [4.430675, 4.144825, 3.840874], [-0.285883, 0.0, 6.0645], [3.144383, 2.8585, 6.0645], [0.0, 0.0, 0.0], [2.8585, 2.8585, 0.0], [0.0, 0.0, 4.043], [2.8585, 2.8585, 4.043], [2.8585, 0.0, 2.0215], [0.0, 2.8585, 2.0215], [2.8585, 0.0, 6.0645], [0.0, 2.8585, 6.0645]]}, "structure_after_relaxing_A": {"symbols": ["O", "O", "O", "O", "O", "O", "O", "O", "O", "O", "O", "O", "Sn", "Sn", "Sn", "Sn", "Ba", "Ca", "Ba", "Ca"], "cell": [[5.717, 0.0, 0.0], [0.0, 5.717, 0.0], [0.0, 0.0, 8.15131]], "positions": [[1.188573, 1.669909, 7.783559], [4.117809, 1.259318, 0.001447], [1.599191, 4.457682, 8.149864], [4.528427, 4.047091, 0.367752], [0.172769, 0.368871, 2.037828], [2.488313, 2.687357, 2.037828], [1.188573, 1.669909, 4.443407], [4.117809, 1.259318, 4.074209], [1.599191, 4.457682, 4.077102], [4.528427, 4.047091, 3.707904], [5.544231, -0.368871, 6.113483], [3.228687, 3.029643, 6.113483], [-0.0, 0.0, -0.0], [2.8585, 2.8585, -0.0], [-0.0, 0.0, 4.075655], [2.8585, 2.8585, 4.075655], [2.915567, -0.057681, 2.037828], [0.082565, 2.774778, 2.037828], [2.801433, 0.057681, 6.113483], [-0.082565, 2.942222, 6.113483]]}}, {"material": "PbZrO₃", "is_an_ordered_model_of_an_alloy": false, "strains_along_the_cell_vectors_in_the_plane_percent": [-2.21, -2.21], "principal_strains_in_the_plane_percent": [-2.21, -2.21], "strain_along_the_growth_percent": 2.1, "mean_bonds_A": {"Zr–O": 2.096}, "mean_B_O_B_angles_degrees": {"in the plane": 154.0, "across the plane": 161.4}, "electronic_permittivity_r2scan": 5.95, "share_of_exact_exchange": 0.168, "orbitals_of_the_edges_r2scan": {"valence": {"O 2p": 0.755, "Pb 6s": 0.237}, "conduction": {"O 2s": 0.146, "O 2p": 0.087, "Zr 4s": 0.011, "Zr 5s": 0.011, "Zr 4d": 0.055, "Pb 6p": 0.688}}, "gap_eV": {"r²SCAN": 3.053, "HSE06": 3.614, "dielectric-dependent hybrid": 3.74, "that hybrid with spin–orbit coupling": 3.384}, "structure_before_relaxing_A": {"symbols": ["O", "O", "O", "O", "O", "O", "O", "O", "O", "O", "O", "O", "Zr", "Zr", "Zr", "Zr", "Pb", "Pb", "Pb", "Pb"], "cell": [[5.717, 0.0, 0.0], [0.0, 5.717, 0.0], [0.0, 0.0, 8.378424]], "positions": [[1.286325, 1.572175, -0.209473], [4.144825, 1.286325, 0.209473], [1.572175, 4.430675, -0.209473], [4.430675, 4.144825, 0.209473], [0.285833, 0.0, 2.094606], [2.572667, 2.8585, 2.094606], [1.286325, 1.572175, 4.398685], [4.144825, 1.286325, 3.979739], [1.572175, 4.430675, 4.398685], [4.430675, 4.144825, 3.979739], [-0.285833, 0.0, 6.283818], [3.144333, 2.8585, 6.283818], [0.0, 0.0, 0.0], [2.8585, 2.8585, 0.0], [0.0, 0.0, 4.189212], [2.8585, 2.8585, 4.189212], [2.8585, 0.0, 2.094606], [0.0, 2.8585, 2.094606], [2.8585, 0.0, 6.283818], [0.0, 2.8585, 6.283818]]}, "structure_after_relaxing_A": {"symbols": ["O", "O", "O", "O", "O", "O", "O", "O", "O", "O", "O", "O", "Zr", "Zr", "Zr", "Zr", "Pb", "Pb", "Pb", "Pb"], "cell": [[5.717, 0.0, 0.0], [0.0, 5.717, 0.0], [0.0, 0.0, 8.440445]], "positions": [[1.144938, 1.711868, 8.20267], [4.003438, 1.146632, 0.237775], [1.713562, 4.570368, 8.20267], [4.572062, 4.005132, 0.237775], [0.342409, 0.050342, 2.110111], [2.516091, 2.908842, 2.110111], [1.144938, 1.711868, 4.457997], [4.003438, 1.146632, 3.982448], [1.713562, 4.570368, 4.457997], [4.572062, 4.005132, 3.982448], [5.374591, -0.050342, 6.330334], [3.200909, 2.808158, 6.330334], [0.0, -0.0, -0.0], [2.8585, 2.8585, -0.0], [0.0, -0.0, 4.220223], [2.8585, 2.8585, 4.220223], [2.842489, -0.102473, 2.110111], [0.016011, 2.756027, 2.110111], [2.874511, 0.102473, 6.330334], [-0.016011, 2.960973, 6.330334]]}}], "superlattice": {"thicknesses_A": {"Ba₀.₅Ca₀.₅SnO₃": 22.4, "PbZrO₃": 27.4}, "atoms_held": [1, 3, 6, 8, 11, 14, 17, 20, 23, 26, 29, 31, 34, 36, 39, 42, 45, 48, 51, 53, 56, 59, 63, 66, 70, 73, 76, 79, 82, 85, 89, 92, 95, 98, 102, 105, 108, 111, 115, 118], "structure_before_relaxing_A": {"symbols": ["O", "O", "O", "O", "O", "O", "O", "O", "O", "O", "O", "O", "O", "O", "O", "O", "O", "O", "O", "O", "O", "O", "O", "O", "O", "O", "O", "O", "O", "O", "O", "O", "O", "Sn", "Sn", "Sn", "Sn", "Sn", "Sn", "Sn", "Sn", "Sn", "Sn", "Sn", "Ba", "Ba", "Ba", "Ca", "Ca", "Ca", "Ba", "Ba", "Ca", "Ca", "Ca", "O", "O", "O", "O", "O", "O", "O", "O", "O", "O", "O", "O", "O", "O", "O", "O", "O", "O", "O", "O", "O", "O", "O", "O", "O", "O", "O", "O", "O", "O", "O", "O", "O", "O", "O", "O", "O", "O", "O", "Zr", "Zr", "Zr", "Zr", "Zr", "Zr", "Zr", "Zr", "Zr", "Zr", "Zr", "Zr", "Zr", "Pb", "Pb", "Pb", "Pb", "Pb", "Pb", "Pb", "Pb", "Pb", "Pb", "Pb", "Pb", "Pb"], "cell": [[5.717, 0.0, 0.0], [0.0, 5.717, 0.0], [0.0, 0.0, 49.847549]], "positions": [[1.188573, 1.669909, 49.479797], [1.188573, 1.669909, 7.783559], [1.188573, 1.669909, 15.934869], [4.117809, 1.259318, 8.152757], [4.117809, 1.259318, 16.304067], [1.599191, 4.457682, 49.846102], [1.599191, 4.457682, 8.149864], [1.599191, 4.457682, 16.301174], [4.528427, 4.047091, 8.519062], [4.528427, 4.047091, 16.670372], [0.172769, 0.368871, 2.037828], [0.172769, 0.368871, 10.189138], [0.172769, 0.368871, 18.340448], [2.488313, 2.687357, 2.037828], [2.488313, 2.687357, 10.189138], [2.488313, 2.687357, 18.340448], [1.188573, 1.669909, 4.443407], [1.188573, 1.669909, 12.594717], [1.188573, 1.669909, 20.746027], [4.117809, 1.259318, 4.074209], [4.117809, 1.259318, 12.225519], [4.117809, 1.259318, 20.376829], [1.599191, 4.457682, 4.077102], [1.599191, 4.457682, 12.228412], [1.599191, 4.457682, 20.379722], [4.528427, 4.047091, 3.707904], [4.528427, 4.047091, 11.859214], [4.528427, 4.047091, 20.010524], [5.544231, 5.348129, 6.113483], [5.544231, 5.348129, 14.264793], [3.228687, 3.029643, 6.113483], [3.228687, 3.029643, 14.264793], [3.228687, 3.029643, 22.416103], [-0.0, -0.0, -0.0], [-0.0, -0.0, 8.15131], [-0.0, -0.0, 16.30262], [2.8585, 2.8585, 8.15131], [2.8585, 2.8585, 16.30262], [-0.0, -0.0, 4.075655], [-0.0, -0.0, 12.226965], [-0.0, -0.0, 20.378275], [2.8585, 2.8585, 4.075655], [2.8585, 2.8585, 12.226965], [2.8585, 2.8585, 20.378275], [2.915567, 5.659319, 2.037828], [2.915567, 5.659319, 10.189138], [2.915567, 5.659319, 18.340448], [0.082565, 2.774778, 2.037828], [0.082565, 2.774778, 10.189138], [0.082565, 2.774778, 18.340448], [2.801433, 0.057681, 6.113483], [2.801433, 0.057681, 14.264793], [5.634435, 2.942222, 6.113483], [5.634435, 2.942222, 14.264793], [5.634435, 2.942222, 22.416103], [1.144938, 1.711868, 24.288439], [1.144938, 1.711868, 32.728884], [1.144938, 1.711868, 41.169329], [4.003438, 1.146632, 24.763989], [4.003438, 1.146632, 33.204434], [4.003438, 1.146632, 41.644879], [4.003438, 1.146632, 0.237775], [1.713562, 4.570368, 24.288439], [1.713562, 4.570368, 32.728884], [1.713562, 4.570368, 41.169329], [4.572062, 4.005132, 24.763989], [4.572062, 4.005132, 33.204434], [4.572062, 4.005132, 41.644879], [4.572062, 4.005132, 0.237775], [0.342409, 0.050342, 26.636325], [0.342409, 0.050342, 35.07677], [0.342409, 0.050342, 43.517215], [2.516091, 2.908842, 26.636325], [2.516091, 2.908842, 35.07677], [2.516091, 2.908842, 43.517215], [1.144938, 1.711868, 28.984211], [1.144938, 1.711868, 37.424656], [1.144938, 1.711868, 45.865101], [4.003438, 1.146632, 28.508662], [4.003438, 1.146632, 36.949107], [4.003438, 1.146632, 45.389552], [1.713562, 4.570368, 28.984211], [1.713562, 4.570368, 37.424656], [1.713562, 4.570368, 45.865101], [4.572062, 4.005132, 28.508662], [4.572062, 4.005132, 36.949107], [4.572062, 4.005132, 45.389552], [5.374591, 5.666658, 22.416103], [5.374591, 5.666658, 30.856548], [5.374591, 5.666658, 39.296993], [5.374591, 5.666658, 47.737438], [3.200909, 2.808158, 30.856548], [3.200909, 2.808158, 39.296993], [3.200909, 2.808158, 47.737438], [-0.0, -0.0, 24.526214], [-0.0, -0.0, 32.966659], [-0.0, -0.0, 41.407104], [2.8585, 2.8585, 24.526214], [2.8585, 2.8585, 32.966659], [2.8585, 2.8585, 41.407104], [2.8585, 2.8585, -0.0], [-0.0, -0.0, 28.746437], [-0.0, -0.0, 37.186882], [-0.0, -0.0, 45.627327], [2.8585, 2.8585, 28.746437], [2.8585, 2.8585, 37.186882], [2.8585, 2.8585, 45.627327], [2.842489, 5.614527, 26.636325], [2.842489, 5.614527, 35.07677], [2.842489, 5.614527, 43.517215], [0.016011, 2.756027, 26.636325], [0.016011, 2.756027, 35.07677], [0.016011, 2.756027, 43.517215], [2.874511, 0.102473, 22.416103], [2.874511, 0.102473, 30.856548], [2.874511, 0.102473, 39.296993], [2.874511, 0.102473, 47.737438], [5.700989, 2.960973, 30.856548], [5.700989, 2.960973, 39.296993], [5.700989, 2.960973, 47.737438]]}, "structure_after_relaxing_A": {"symbols": ["O", "O", "O", "O", "O", "O", "O", "O", "O", "O", "O", "O", "O", "O", "O", "O", "O", "O", "O", "O", "O", "O", "O", "O", "O", "O", "O", "O", "O", "O", "O", "O", "O", "Sn", "Sn", "Sn", "Sn", "Sn", "Sn", "Sn", "Sn", "Sn", "Sn", "Sn", "Ba", "Ba", "Ba", "Ca", "Ca", "Ca", "Ba", "Ba", "Ca", "Ca", "Ca", "O", "O", "O", "O", "O", "O", "O", "O", "O", "O", "O", "O", "O", "O", "O", "O", "O", "O", "O", "O", "O", "O", "O", "O", "O", "O", "O", "O", "O", "O", "O", "O", "O", "O", "O", "O", "O", "O", "O", "Zr", "Zr", "Zr", "Zr", "Zr", "Zr", "Zr", "Zr", "Zr", "Zr", "Zr", "Zr", "Zr", "Pb", "Pb", "Pb", "Pb", "Pb", "Pb", "Pb", "Pb", "Pb", "Pb", "Pb", "Pb", "Pb"], "cell": [[5.717, 0.0, 0.0], [0.0, 5.717, 0.0], [0.0, 0.0, 49.847549]], "positions": [[1.218711, 1.617408, 49.60323], [1.188573, 1.669909, 7.783559], [1.176707, 1.669394, 15.953552], [4.117809, 1.259318, 8.152757], [4.112391, 1.250979, 16.355162], [1.653083, 4.509628, 49.690075], [1.599191, 4.457682, 8.149864], [1.605407, 4.458478, 16.282193], [4.528427, 4.047091, 8.519062], [4.528052, 4.034427, 16.664288], [0.179883, 0.331212, 2.042242], [0.172769, 0.368871, 10.189138], [0.198298, 0.320017, 18.356004], [2.505672, 2.737135, 2.048386], [2.488313, 2.687357, 10.189138], [2.464444, 2.731576, 18.363305], [1.166349, 1.680906, 4.434136], [1.188573, 1.669909, 12.594717], [1.169795, 1.693898, 20.725377], [4.107082, 1.255308, 4.041643], [4.117809, 1.259318, 12.225519], [4.086781, 1.207624, 20.369263], [1.600422, 4.465508, 4.095012], [1.599191, 4.457682, 12.228412], [1.660984, 4.494921, 20.574693], [4.527726, 4.039095, 3.731787], [4.528427, 4.047091, 11.859214], [4.589856, 3.996097, 20.002392], [5.536006, 5.355758, 6.116624], [5.544231, 5.348129, 14.264793], [3.227899, 3.019785, 6.115913], [3.228687, 3.029643, 14.264793], [3.275266, 3.033861, 22.419637], [0.00751, -0.021866, -0.028068], [0.0, 0.0, 8.15131], [-0.001383, -0.015609, 16.310527], [2.8585, 2.8585, 8.15131], [2.851927, 2.854194, 16.312477], [-0.006254, -0.007218, 4.075362], [0.0, 0.0, 12.226965], [0.011454, -0.001781, 20.406823], [2.84993, 2.86028, 4.081027], [2.8585, 2.8585, 12.226965], [2.877686, 2.839459, 20.409363], [2.910577, 5.650035, 2.014804], [2.915567, 5.659319, 10.189138], [2.91351, 5.62989, 18.377246], [0.07915, 2.728466, 2.113927], [0.082565, 2.774778, 10.189138], [0.061277, 2.721477, 18.312677], [2.800247, 0.061965, 6.109195], [2.801433, 0.057681, 14.264793], [5.632228, 2.950221, 6.117586], [5.634435, 2.942222, 14.264793], [5.669584, 3.008156, 22.339016], [1.087868, 1.770432, 24.078454], [1.144938, 1.711868, 32.728884], [1.151061, 1.707805, 41.164667], [3.985857, 1.135529, 24.68923], [4.003438, 1.146632, 33.204434], [4.009975, 1.146225, 41.626869], [4.116766, 1.21464, -0.017979], [1.732006, 4.595802, 24.375756], [1.713562, 4.570368, 32.728884], [1.723196, 4.573276, 41.196632], [4.578504, 4.00227, 24.741767], [4.572062, 4.005132, 33.204434], [4.581004, 3.998039, 41.644612], [4.581681, 4.026677, 0.377396], [0.343733, 0.081011, 26.604848], [0.342409, 0.050342, 35.07677], [0.332557, 0.057021, 43.521904], [2.531052, 2.868028, 26.601983], [2.516091, 2.908842, 35.07677], [2.536471, 2.9039, 43.517308], [1.154632, 1.706214, 28.989956], [1.144938, 1.711868, 37.424656], [1.138281, 1.714914, 45.881283], [4.010248, 1.149302, 28.523949], [4.003438, 1.146632, 36.949107], [4.005209, 1.134516, 45.492162], [1.718304, 4.571553, 28.941751], [1.713562, 4.570368, 37.424656], [1.751102, 4.597255, 45.763584], [4.573484, 4.00902, 28.461592], [4.572062, 4.005132, 36.949107], [4.583009, 3.990461, 45.364231], [5.42593, 5.414329, 22.420148], [5.381633, 5.643714, 30.845334], [5.374591, 5.666658, 39.296993], [5.446142, 5.504728, 47.743012], [3.198585, 2.836518, 30.845761], [3.200909, 2.808158, 39.296993], [3.145122, 3.061223, 47.723753], [0.007243, 0.015235, 24.499097], [0.0, 0.0, 32.966659], [-0.00413, 0.00197, 41.40571], [2.837128, 2.841215, 24.485484], [2.8585, 2.8585, 32.966659], [2.863947, 2.849625, 41.401986], [2.878218, 2.830572, -0.032011], [0.001835, 0.011808, 28.728149], [0.0, 0.0, 37.186882], [0.001083, -0.023268, 45.630517], [2.85525, 2.848893, 28.726686], [2.8585, 2.8585, 37.186882], [2.853803, 2.832274, 45.622223], [2.838198, 5.583003, 26.608878], [2.842489, 5.614527, 35.07677], [2.813412, 5.569307, 43.525998], [-0.018696, 2.809473, 26.593068], [0.016011, 2.756027, 35.07677], [0.015126, 2.75907, 43.512433], [2.87632, -0.013057, 22.44531], [2.873289, 0.084909, 30.835539], [2.874511, 0.102473, 39.296993], [2.862617, -0.068579, 47.709186], [5.696169, 2.967292, 30.851073], [5.700989, 2.960973, 39.296993], [5.686303, 2.907908, 47.786221]]}}, "run_times": ["r²SCAN relaxation of a strained layer in the DFT code, 4 runs (20 atoms): 47 to 105 s each on 16 vCPUs (AMD EPYC, Intel Xeon).", "r²SCAN bands and permittivity of a strained layer in the DFT code, 2 runs (20 atoms): 86 to 231 s each on 16 vCPUs (AMD EPYC, Intel Xeon).", "r²SCAN, HSE06, dielectric-dependent hybrid and spin–orbit levels of a strained layer in the DFT code, 2 runs (20 atoms): 137 to 228 s each on 16 vCPUs (AMD EPYC, Intel Xeon).", "r²SCAN relaxation of the superlattice (120 atoms): 255 s on 16 vCPUs (Intel Xeon)."]}